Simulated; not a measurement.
{"formula": "NaSnP", "space_group": "P6_3mc", "property": "refractive index and optical absorption", "method": {"name": "r²SCAN+rVV10 by independent particles, moved to HSE06's gap, without excitons, local fields, phonons or spin–orbit coupling", "program": "dft", "known_error": "In our tests on 54 crystals with direct gaps over 1.2 eV, it missed the refractive index measured below the gap by 3% on average, while Abbe numbers were about a quarter too high, and absorption near the edge was often only half the measured."}, "notes": ["Local fields would lower the index and the absorption most for light polarised perpendicular to its layers. In our tests on four layered semiconductors, that index less the one within the layers was 0.2 to 0.6 too high, so a large birefringence may be half the real one, and a small one many times too small or of the wrong sign.", "The onsets share the error of HSE06's gap. In our tests on 150 semiconductors to which it gave 1 to 4 eV, HSE06 missed the measured gap by 0.3 eV on average, and was up to about 1 eV too narrow in ionic ones."], "caution": "Some of these results are doubtful; see the notes after them.", "values": {"refractive_index_at_long_wavelengths": 3.07, "electronic_permittivity": 9.39, "refractive_index_at_589_nm": 3.75, "refractive_index_at_589_nm_by_polarisation": {"across c": 3.88, "along c": 3.49}, "birefringence_at_long_wavelengths": 0.345, "birefringence_at_589_nm": 0.392, "abbe_number": null, "onset_of_direct_absorption_at_1_per_μm_eV": 1.93, "onset_above_band_gap_eV": 0.86, "onset_of_direct_absorption_at_10_per_μm_eV": 2.47, "direct_absorption_at_589_nm_per_μm": 2.5, "efficiency_of_an_ideal_solar_cell_0.5_μm_thick_by_direct_absorption_percent": 11.3}, "structure": {"cell": {"a": 3.887, "c": 11.529}, "sites": [["Na", "2b", "1/3", "2/3", 0], ["Sn", "2a", 0, 0, 0.2215], ["P", "2b", "1/3", "2/3", 0.3353]], "relaxed_in": "r²SCAN+rVV10", "starting_structure": "a calculated one from the Materials Project"}, "measured": ["The measured optical gap is 0.95 eV, from a Tauc plot for an indirect gap, at an unstated temperature, by diffuse reflectance, taken here to be of the form with space group P6_3mc (Arguilla et al., Journal of Materials Chemistry C, 2017).", "A measured optical gap includes the effect of vibrations, which usually narrow it, by as much as 1 eV in the widest gaps. The exciton's binding lowers it too, and only some calculations include that. It can lie above a calculated one where the gap is indirect or forbidden, or where it is read from a Tauc plot, which depends on the kind of transition that is assumed."], "ground_state": {"method": "r²SCAN+rVV10", "program": "dft", "energy_above_hull_meV_per_atom": 0, "magnetic_order": "none"}, "notes_on_the_results": {"notes": ["Every transition is moved up by 0.19 eV, which makes the least direct gap 1.80 eV, as in HSE06. The band gap in HSE06 is 1.07 eV, and without phonons nothing is absorbed between the two.", "The transition across r²SCAN+rVV10's least direct gap, at Γ, is allowed: its Kane energy 2|p|²/m is 2.54 eV, as a mean over polarisations (0.00 across c and 7.6 along c).", "Some polarisation reaches 1 per μm at 1.86 eV, and at 2.36 eV all of them do, a spread of 0.50 eV. By axis, it is first reached at 2.36 eV across c and 1.86 eV along c.", "Up to 9 eV, the mean ε₂, smoothed, has peaks of 19 at 3.3 eV and 12 at 4.7 eV.", "Light of 589 nm lies above the direct gap, so the index there is the real part of a complex one, which we haven't tested and which can change fast with the wavelength. The mean index rises by 0.9350 from 656 to 486 nm, for an Abbe number of 2.9, which doesn't count, since the crystal absorbs at or near those wavelengths.", "Sunlight (AM1.5G) offers 45.0 mA/cm² above the band gap of 1.07 eV, of which a film 500 nm thick on a mirror, with no reflection at its front, absorbs 16.5 by direct transitions. With only the radiative loss of a perfect absorber with that gap, a film's efficiency would be 11.3%. With so indirect a gap a real film also absorbs with a phonon's help, as silicon does, and could be far more efficient.", "The remaining notes are on the crystal's structure and ground state.", "At its size, the gap in r²SCAN+rVV10 is typically 20 to 40% too narrow, by our tests, and can be under half the real one."]}, "run_times": {"this_property": ["HSE06 single point with band energies (6 atoms, 147 k-points, bands at 6 k-points): 24 s on 16 vCPUs (AMD EPYC).", "r²SCAN+rVV10 single point with independent-particle optics, 2 runs (6 atoms, 243 k-points): 12 s (1 k-point for the optics, 12 empty bands) and 3.4 min (29 empty bands) on 4 vCPUs (AMD EPYC).", "Together these used 21 vCPU-minutes."]}}